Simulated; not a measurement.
{"formula": "CaSn(BO3)2", "space_group": "R-3", "property": "point defect", "of": {"defect": "interstitial H"}, "method": {"name": "HSE06 supercell at one k-point, with the atoms held where r²SCAN left them after a search in PBEsol, and corrected for its size", "program": "VASP 6.6.1, with our DFT code for the band gap and the permittivities, and pydefect 0.10.1 for the correction", "known_error": "Hydrogen's levels were 0.09 eV from measured ones on average in eight semiconductors, though in wide gaps it came out deep where a shallow state is also seen."}, "notes": ["Charges from +1 to −1 were calculated, in a supercell of 80 atoms whose images lie 9.7 Å apart. There, at one mean-value k-point, away from Γ, VASP relaxed ten defect structures with PBEsol, and then, with r²SCAN, the best at each charge that the defect held. A relaxation stops, often at its first step in the second functional, once it is predicted to gain under 4 meV more in the first or 8 meV in the second, and that gain is counted. One that runs out of steps may have up to 50 meV left. The size correction (after Kumagai and Oba) uses a static permittivity of 7.6 to 9.0 by axis.", "VASP then ran HSE06 on three of the defect's structures and on the perfect cell, with the atoms held. Those are the states that were stable in r²SCAN or might become so, and the hybrid hasn't tested any other charge. The valence-band top is the perfect cell's highest level, moved by r²SCAN's step from its k-point to the true top, and the gap of 5.9 eV is HSE06's by our DFT code. These values leave out spin–orbit coupling, which hardly changes the ground state's gap.", "Only its likeliest places were calculated, so a lower one may have been missed. Only the nearest neighbours are listed, so longer bonds may be left out.", "The remaining notes are on the crystal's structure and ground state.", "The gap in r²SCAN is typically 20 to 30% too narrow, by our tests."], "caution": "Some of these results are doubtful; see the notes after them.", "values": {"host_band_gap_eV": 5.88, "stable_charges": [1, -1], "transition_levels": [{"charges": "+1/-1", "above_valence_band_eV": 4.21, "below_conduction_band_eV": 1.67}]}, "structure": {"cell": {"a": 4.868, "c": 16.104}, "sites": [["Ca", "3a", 0, 0, 0], ["Sn", "3b", 0, 0, 0.5], ["B", "6c", 0, 0, 0.2396], ["O", "18f", 0.0292, 0.7331, 0.2419]], "relaxed_in": "r²SCAN", "starting_structure": "a measured one from the Crystallography Open Database"}, "ground_state": {"method": "r²SCAN", "program": "our DFT code", "energy_above_hull_meV_per_atom": 0, "magnetic_order": "none"}, "notes_on_the_results": {"notes": ["As the Fermi level rises through the gap, the defect's charge goes from +1 to −1. (+1/−1) lies 4.21 eV above the valence-band top and 1.67 eV below the conduction-band bottom. It takes more than one electron at once (negative U), and there the charge 0 lies 0.54 eV higher.", "Counting from the valence-band top, the study from r²SCAN's energies, in the same gap, has (+1/−1) at 4.13 eV.", "At a charge of +1, it has 1 O at 1.03 Å. At a charge of −1, it has 1 B at 1.22 Å.", "HSE06 often makes so wide a gap too narrow, by a few tenths of an eV or, in the widest, by over 2 eV, so levels may lie further from one edge or both than is given, and one just inside the true gap may be missed."]}, "run_times": {"this_property": ["Our DFT code, r²SCAN single point (10 atoms, 98 k-points): 6 s on 4 vCPUs (AMD EPYC).", "Our DFT code, HSE06 single point (10 atoms, 4×4×4 k-mesh): 11 s on 16 vCPUs (AMD EPYC).", "Our DFT code, r²SCAN single point with band energies (10 atoms, 196 k-points, bands at 4 k-points): 8 s on 4 vCPUs (AMD EPYC).", "Our DFT code, r²SCAN DFPT Γ-point phonons, permittivity and Born charges with their ground state (10 atoms, 98 k-points, further k-points of its own for the field's response): 12 s on 16 vCPUs (AMD EPYC).", "pydefect, finite-size charge corrections, 12 runs: 2 to 3 s each on 4 vCPUs, summing to 33 s.", "Its runs, timed or not, include those on the perfect crystal, and the semilocal search for the defect's structures."]}}